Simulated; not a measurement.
{"formula": "MnH2Cl2", "space_group": "C2/m", "property": "electric field gradients and quadrupole couplings", "method": {"name": "r²SCAN+U+rVV10 (U = 1.7 eV on Mn)", "program": "dft", "known_error": "In our tests on 74 crystals, none a known magnet or with a U, 83 quadrupole couplings lay typically 10% from the measured ones, but small ones can be far off, and in four salts with nearly degenerate d orbitals Fe's Mössbauer splittings were mostly 1.6 to 3 times too large."}, "notes": ["The gradients are for atoms at rest. Vzz is the tensor's principal value of largest size. A coupling is the size of eQVzz/h, for the isotope's tabulated quadrupole moment Q (Stone, IAEA, INDC(NDS)-0833, 2021).", "The gradients are those of the magnetic state, whose order, uneven filling of the orbitals or slight distortion can give a site a gradient or an asymmetry that the structure's symmetry forbids. Where it makes a site's atoms differ, the largest is given. An NQR line leaves out the hyperfine field of that order, which would split it.", "Our tests had no ²H.", "The remaining notes are on the crystal's structure and ground state.", "In our tests on five chlorides and bromides, the gap in r²SCAN with a U was up to 1.5 eV too narrow.", "r²SCAN+U+rVV10 can choose the wrong magnetic order, or give one to a crystal that really has none."], "caution": "The crystal's structure or ground state is in some doubt; see the notes after the results.", "values": {"sites": {"Mn": {"Vzz_1e21_V_per_m2": 0.78, "asymmetry": 0.03, "isotope": "55Mn", "quadrupole_coupling_size_MHz": 6.21, "highest_NQR_line_MHz": 1.86}, "H": {"Vzz_1e21_V_per_m2": 3.26, "asymmetry": 0.0, "isotope": "2H", "quadrupole_coupling_size_MHz": 0.225, "highest_NQR_line_MHz": 0.169}, "Cl": {"Vzz_1e21_V_per_m2": -2.23, "asymmetry": 0.01, "Vzz_axis": "along c", "isotope": "35Cl", "quadrupole_coupling_size_MHz": 4.4, "highest_NQR_line_MHz": 2.2}}}, "structure": {"cell": {"a": 6.384, "b": 3.688, "c": 8.172, "beta": 90.67}, "sites": [["Mn", "2a", 0, 0, 0], ["H", "4i", 0.0561, 0, 0.513], ["Cl", "4i", 0.3309, 0, 0.8294]], "relaxed_in": "r²SCAN+U+rVV10 (U = 1.7 eV on Mn)", "starting_structure": "a calculated one from the Alexandria database"}, "ground_state": {"method": "r²SCAN+U+rVV10", "program": "dft", "energy_above_hull_meV_per_atom": 8, "magnetic_order": "ferromagnetic", "kind_of_order_is_decided_in_this_method": false}, "notes_on_the_results": {"notes": ["By Löwdin's projections, Cl's p orbital along the axis of Vzz holds 1.89 electrons, and the two across it 1.87 each on average. These counts move charge from anions to cations, so they compare only between sites with like neighbours, and to about 0.03 electron. In our tests an imbalance of under 0.2 electron followed the gradient poorly.", "The remaining notes are on the crystal's structure and ground state.", "The magnetic order is undecided, since the lowest states are too close to rank with confidence."]}, "run_times": {"this_property": ["r²SCAN+U+rVV10 single point with electric field gradients (5 atoms, 400 k-points, spin-polarised): 21 s on 4 vCPUs (Intel Xeon).", "r²SCAN+U+rVV10 single point (5 atoms, 400 k-points, spin-polarised): 24 s on 4 vCPUs (Intel Xeon).", "Together these used 3.0 vCPU-minutes."]}}